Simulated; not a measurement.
{"formula": "YAu6In", "space_group": "C2/m", "property": "relaxed structure and formation energy", "method": {"name": "r²SCAN", "program": "dft", "known_error": "On alloys and other crystals with few anions or none in our tests, it missed measured formation enthalpies by 0.05 eV per atom and volumes by 1.5% on average. Its competing phases and elements may have used any of our builds. Put on one zero, their energies agreed within 0.13 meV per atom in nine of ten, but about one magnetic run in fifty ended in another state."}, "notes": ["A learned potential took the relaxation's first steps, and DFT finished it. No distortion of lower symmetry was looked for, except any that an order of spins or orbitals brings, so the crystal may be unstable against one.", "The values with spin–orbit coupling rest on a further run, with no atom moved. All the others leave it out.", "The hull is built from a list of measured and predicted phases of these elements, in the same method. Most of those were relaxed by a learned potential and then loosely by DFT, which in a few left the potential's cell as it was.", "In our tests the cohesive energies of 22 transition metals missed by 0.4 eV per atom on average, and a compound carries its elements' errors in proportion.", "The states at the Fermi level are averaged over about 0.1 eV.", "A label such as Au1 counts that element's sites, in the structure's order.", "The formation energy is relative to hcp Y (ferromagnetic in r²SCAN, unlike the real metal; the moments lower that metal by about 40 meV per Y atom), fcc Au and tetragonal In.", "Our list of phases has no other structure of this formula, so none was compared."], "values": {"formation_energy_eV_per_atom": -0.43, "energy_above_hull_meV_per_atom": 29, "cohesive_energy_eV_per_atom": 3.81, "band_gap_eV": 0.0, "states_at_fermi_level_per_eV_per_atom": 0.32, "unenhanced_sommerfeld_coefficient_mJ_per_K2_per_mol_of_atoms": 0.75, "density_g_per_cm3": 15.06, "volume_Å3_per_atom": 19.1, "magnetic_order": "none", "formation_energy_with_spin_orbit_eV_per_atom": -0.43, "band_gap_with_spin_orbit_eV": 0.0, "states_at_fermi_level_with_spin_orbit_per_eV_per_atom": 0.32, "dimensions_of_bonding": 3, "is_polar": false, "nearest_neighbours_Å": {"Au–In": 2.86, "Au–Au": 2.91, "Y–Au": 2.97}, "neighbours": {"Y": "12 Au (2 at 2.97, 4 at 3.01 and 6 at 3.04 Å) [cuboctahedron]", "Au1": "3 In (1 at 2.86 and 2 at 3.08 Å), 8 Au at 2.91 to 3.10 Å and 1 Y at 2.97 Å [cuboctahedron]", "Au2": "8 Au at 2.92 to 3.13 Å, 1 In at 2.94 Å and 3 Y (2 at 3.01 and 1 at 3.04 Å) [cuboctahedron]", "Au3": "8 Au at 2.91 to 3.10 Å, 2 In at 2.99 Å and 2 Y at 3.04 Å [cuboctahedron]", "In": "12 Au at 2.86 to 3.08 Å [cuboctahedron]"}, "lowest_mixture_of_other_formulas": [{"formula": "YAu6", "space_group": "P4_2/ncm", "share_of_atoms": 0.438, "formation_energy_eV_per_atom": -0.448, "structure_is_by_analogy": true}, {"formula": "YAu4", "space_group": "I4/m", "share_of_atoms": 0.312, "formation_energy_eV_per_atom": -0.62, "structure_is_by_analogy": true}, {"formula": "AuIn", "space_group": "Cmcm", "share_of_atoms": 0.25, "formation_energy_eV_per_atom": -0.28, "structure_is_from": "our own calculations"}], "energy_above_that_mixture_meV_per_atom": 29}, "structure": {"cell": {"a": 9.369, "b": 4.406, "c": 8.225, "beta": 115.84}, "sites": [["Y", "2a", 0, 0, 0], ["Au", "4i", 0.2457, 0, 0.3815], ["Au", "4i", 0.2578, 0, 0.8691], ["Au", "4i", 0.4872, 0, 0.2486], ["In", "2c", 0, 0, 0.5]], "relaxed_in": "r²SCAN", "before_relaxation": {"source": "a calculated one from the Alexandria database", "space_group": "C2/m", "cell": {"a": 9.467, "b": 4.418, "c": 8.375, "beta": 116.24}, "sites": [["Y", "2a", 0, 0, 0], ["Au", "4i", 0.2452, 0, 0.38], ["Au", "4i", 0.2554, 0, 0.8692], ["Au", "4i", 0.4894, 0, 0.2485], ["In", "2c", 0, 0, 0.5]]}}, "notes_on_the_results": {"notes": ["The relaxed crystal is itself among the listed phases, one from Alexandria.", "No lower state came from starting with parallel spins."]}, "run_times": {"relaxation_and_ground_state": ["The learned potential PET-MAD, first guess at the structure, which DFT may not use (8 atoms): 16 s on 4 vCPUs (Intel Xeon).", "r²SCAN single point, 4 runs (8 atoms): from 12 s (240 k-points, light settings) to 22 s (240 k-points, spin-polarised, light settings) on 4 vCPUs (AMD EPYC), summing to 67 s.", "r²SCAN single point (8 atoms, 576 k-points): 14 s on 16 vCPUs (AMD EPYC).", "r²SCAN relaxation (8 atoms, 240 k-points, 6 steps): 12 s on 16 vCPUs (AMD EPYC).", "r²SCAN single point with band energies (8 atoms, 375 k-points, bands at 414 k-points): 15 s on 16 vCPUs (AMD EPYC).", "r²SCAN single point with density of states (8 atoms, 144 k-points, 1,152-point k-mesh for the density of states): 13 s on 16 vCPUs (AMD EPYC).", "r²SCAN+SOC single point with density of states (8 atoms, 144 k-points, 1,152-point k-mesh for the density of states): 47 s on 16 vCPUs (AMD EPYC).", "Together these used 32 vCPU-minutes."]}}